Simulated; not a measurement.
{"formula": "BiSbO4", "space_group": "C2/c", "property": "point defect", "of": {"defect": "W on Sb's site"}, "method": {"name": "HSE06 supercell at one k-point, with the atoms held where r²SCAN left them after a search in PBEsol, and corrected for its size", "program": "VASP 6.6.1, with our DFT code for the band gap and the permittivities, and pydefect 0.10.1 for the correction", "known_error": "Twenty donors' levels were 0.13 eV from measured ones on average, but the eight deeper than 0.1 eV were 0.3 off and the worst 1.2."}, "notes": ["Charges from +1 to −3 were calculated, in a supercell of 60 atoms whose images lie 9.5 Å apart. There, at one mean-value k-point, away from Γ, VASP relaxed 20 defect structures with PBEsol, and then, with r²SCAN, the best at each charge that the defect held. A relaxation stops, often at its first step in the second functional, once it is predicted to gain under 4 meV more in the first or 8 meV in the second, and that gain is counted. One that runs out of steps may have up to 50 meV left. The size correction (after Kumagai and Oba) uses a static permittivity of 15 to 25 by axis.", "Each charge's spin was chosen at a k-point that splits degenerate levels, and in PBEsol unless another came close there, so a higher one may be the true one. Only the nearest neighbours are listed, so longer bonds may be left out.", "The remaining notes are on the crystal's structure and ground state.", "With spin–orbit coupling a gap in r²SCAN is usually too narrow, so it needn't be nearer the real one than the gap without."], "caution": "Some of these results are doubtful; see the notes after them.", "values": {"host_band_gap_eV": 4.29, "stable_charges": [1, 0, -1, -2], "transition_levels": [{"charges": "+1/0", "above_valence_band_eV": 3.34, "below_conduction_band_eV": 0.95}, {"charges": "0/-1", "above_valence_band_eV": 4.07, "below_conduction_band_eV": 0.23}, {"charges": "-1/-2", "above_valence_band_eV": 4.21, "below_conduction_band_eV": 0.08}]}, "structure": {"cell": {"a": 12.056, "b": 4.917, "c": 5.507, "beta": 104.96}, "sites": [["Bi", "4e", 0, 0.2379, 0.25], ["Sb", "4c", 0.25, 0.25, 0], ["O", "8f", 0.0963, 0.0921, 0.9614], ["O", "8f", 0.1879, 0.4599, 0.6828]], "relaxed_in": "r²SCAN", "starting_structure": "a measured one from the Crystallography Open Database"}, "ground_state": {"method": "r²SCAN", "program": "our DFT code", "energy_above_hull_meV_per_atom": 0, "magnetic_order": "none"}, "notes_on_the_results": {"notes": ["VASP then ran HSE06 on six of the defect's structures and on the perfect cell, with the atoms held. Those are the states that were stable in r²SCAN or might become so, with any other spin that lay lowest in PBEsol but that neither of the two could hold, and the hybrid hasn't tested any other charge. The valence-band top is the perfect cell's highest level, moved by r²SCAN's step from its k-point to the true top, and the gap of 4.3 eV is HSE06's by our DFT code. These values leave out spin–orbit coupling, which narrows the ground state's gap by 0.19 eV.", "As the Fermi level rises through the gap, the defect's charge goes from +1 to 0, then −1, then −2. (+1/0) lies 3.34 eV above the valence-band top and 0.95 eV below the conduction-band bottom. (0/−1) lies 4.07 eV above the valence-band top and 0.23 eV below the conduction-band bottom. (−1/−2) lies 4.21 eV above the valence-band top and 0.08 eV below the conduction-band bottom.", "Counting from the valence-band top, the study from r²SCAN's energies, in the same gap, has (+1/0) at 3.25 eV; (0/−3) unsettled at 4.29 eV. That study's energy at a charge of 0 isn't plain r²SCAN's, whose self-interaction tends to spread a carrier. The trapped electron's energy is taken from its orbital, as calculated in the same structure without that carrier. Not all of that study's levels are settled.", "At a charge of +1, it has 6 O at 1.91 to 1.95 Å, where Sb had 6 O at 1.97 to 2.00 Å. At a charge of 0, with one unpaired electron and 82% of the atoms' spin on one W, it has 6 O at 1.94 to 2.00 Å, where Sb had 6 O at 1.97 to 2.00 Å. At a charge of −1, with two unpaired electrons and 80% of the atoms' spin on one W, it has 6 O at 2.01 Å, where Sb had 6 O at 1.97 to 2.00 Å. At a charge of −2, with one unpaired electron and 79% of the atoms' spin on one W, it has 6 O at 1.82 to 2.03 Å, where Sb had 6 O at 1.97 to 2.00 Å.", "At a charge of −3, HSE06 leaves a force of 0.8 eV/Å, net of any in the perfect cell, on an atom of a localised state that misses being stable by 0.13 eV, so that state might gain up to some tenths of an eV by relaxing. With self-interaction taken out, the study in r²SCAN traps an electron 1.04 eV from the conduction-band bottom, at a charge of 0. Methods can differ by half an eV or more on such a carrier, even on one structure.", "Where W has a partly filled d or f shell, its levels are less sure, since its structures and spins come from semilocal functionals, and a hybrid too can misplace such a shell. That near the conduction-band bottom, and at so high a charge, (−1/−2) may not lie in the gap at all, given the error of the correction for the cell's size.", "The charge −1 is stable by only 0.07 eV, which is within this method's error, so it may not be stable at all. In such a compound of Bi, HSE06's gap may be too wide as well as too narrow, and the levels' depths err with it.", "The remaining notes are on the crystal's structure and ground state.", "Without spin–orbit coupling, a wide gap in r²SCAN of an oxide of Bi is typically within about 10% of the measured edge of absorption."]}, "run_times": {"this_property": ["Our DFT code, r²SCAN single point (12 atoms, 60 k-points): 7 s on 4 vCPUs (AMD EPYC).", "Our DFT code, HSE06 single point with band energies (12 atoms, 48 k-points, bands at 1 k-point): 37 s on 16 vCPUs (AMD EPYC).", "Our DFT code, r²SCAN single point with band energies (12 atoms, 120 k-points, bands at 4 k-points): 11 s on 4 vCPUs (AMD EPYC).", "Our DFT code, r²SCAN DFPT Γ-point phonons, permittivity and Born charges with their ground state (12 atoms, 60 k-points, further k-points of its own for the field's response): 15 s on 16 vCPUs (AMD EPYC).", "pydefect, finite-size charge corrections, 33 runs: 2 to 3 s each on 4 vCPUs, summing to 81 s.", "Its runs, timed or not, include those on the perfect crystal, and the semilocal search for the defect's structures."]}}